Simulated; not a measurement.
{"material": "amorphous SiO₂/largely crystalline HfO₂ with an oxide layer of Ta, at 10.9×10¹⁴ cations/cm²", "family": "thinner and thicker dipole layers between amorphous silica and largely crystalline hafnia", "design": {"dopant": "Ta", "codopant": null, "share": 50, "cations": 12}, "added_cations_1e14_per_cm2": {"Ta": 10.88}, "method": "Learned potentials made this structure. NEP89 quenched the two films, and PET-MAD relaxed them, and then, with every mass set to 25 u, melted the middle of the stack at 5000 K, held it at 3200 K for 4.5 ps, cooled it to 1400 K in 9 ps and then to 100 K, and relaxed it. r²SCAN at 500 eV (PAW, Γ point, dipole correction) then relaxed it for up to 12 steps, towards 0.12 eV/Å. Atoms tagged 0 stayed where the potentials put them, and those tagged 2 moved as one body. The undoped stacks' and crystalline oxides' values were calculated beforehand in the DFT code, with the same PAW files. A threshold shift is the vacuum step of a blank, which is the same stack with a layer of HfO₂, less this stack's. The blank's layer has as many cations as this one. What HSE06 adds to the blank is taken from a blank with eight. No cell was tested for whether bonds still join the silica to the hafnia.", "check_against_measurements": "At this dose the method failed its check. With La, Al and Y, mean shifts from the blank were 0.37 V off, where predicting no shift gives 0.29, though the three came out in the measured order. From the stack with no layer, which wasn't the check's zero, they were 0.20 V off. The measured values were interpolated or scaled from other doses, and the other elements and quantities are unchecked at this one. Measured with Ta alone, in other stacks: about +0.1 V from a cap of unknown dose (Sato et al., VLSI Symposium 2008).", "limits": "There is no silicon channel, gate metal or fixed charge, and the layer was put at the interface by hand. The potentials have no explicit long-range electrostatics. PET-MAD's energies favour large dipoles more than r²SCAN's do, so it probably exaggerates differences between layers. The slab's free faces can set its gap. The melt's height is fixed by an assumed volume for each oxide, which the added thickness mostly repeats.", "note": "This is one small glass. Its step scatters from glass to glass by 0.6 to 1.2 V, depending on the layer, so only the mean of many is a prediction. A state's shares are as the DFT code divides it among the atoms, and another division would give other shares.", "zero_of_the_shifts": "The blank only adds HfO₂ to HfO₂, which should shift nothing, yet its vacuum step lies 0.41 ± 0.05 V from that of the stack with no layer, for an unknown cause. So the zero of these shifts is unsure by about that much, and those from the blank were mostly more negative than the measured ones. This layer's mean shift is negative from the blank and positive from the stack with no layer, so the calculation doesn't show which way it moves a threshold.", "threshold_shift_of_all_cells_V": {"mean": -0.365, "standard_error": 0.061, "cells": 128, "mean_from_the_stack_with_no_layer": 0.045}, "r2SCAN": {"vacuum_step_hafnia_less_silica_eV": -1.33, "slab_gap_eV": 0.946, "highest_filled_state_shares": {"Si": 0.05, "O": 0.95, "Hf": 0.0, "Ta": 0.0}, "lowest_empty_state_shares": {"Si": 0.0, "O": 0.34, "Hf": 0.07, "Ta": 0.59}, "threshold_shift_V": -0.468, "largest_force_left_eV_per_angstrom": 0.075, "dopants": {"Ta": {"effective_coordination_number": 5.17, "oxygen_bond_angstrom": 1.945, "share_of_its_oxygens_on_Si": 0.18, "share_of_its_oxygens_on_Hf": 0.6}}, "Si_O_Si_bridges": 43, "oxygens_on_one_Si": 9, "O_O_bonds": 0}, "structure_from_the_learned_potentials": {"cell_angstrom": [10.5, 10.5, 32.0], "elements": "Si O Si O O O O Si Si Si O Si Si O O O O O Si O O O Si Si O O Si O O Si Si O Si O O O O O Si O O Si O O O O O Si Si O O O O Si Si O O O O O O Si Si O O O O Si O Si O O O Hf Hf O Hf Hf O Hf Hf O O O O O O O O O Hf Hf Hf O O O O O O O Hf Hf Hf Hf O O O O Hf O O O Hf O O Hf O O O O O Hf O O O O O Hf O O O O Hf O Hf Hf Hf Hf O O O O O Hf O Ta Ta O O O O O Ta O O O O O O O Ta Ta O O O O O O Ta O O Ta Ta O O Ta Ta O O Ta O O Ta O O O", "tags": "111110010000110110011101010101100001001110000101001011000001110010111011222111211211211111222111121211121212111112122212112122121112111112111221111111111111111111111111111111111111111111", "positions_angstrom": [[6.218, 6.027, 9.71], [0.053, 8.358, 11.156], [2.847, 3.449, 10.484], [2.13, 8.019, 12.676], [8.811, 10.075, 12.237], [4.228, 0.771, 6.172], [3.615, 0.023, 8.526], [0.114, 5.572, 13.572], [8.544, 1.323, 6.288], [1.654, 8.799, 6.792], [7.317, 7.693, 6.269], [6.32, 3.353, 6.324], [9.61, 2.866, 13.274], [8.146, 2.219, 13.328], [10.498, 6.438, 8.713], [5.963, 4.407, 9.64], [9.435, 4.467, 13.386], [3.289, 8.769, 6.623], [4.272, 9.977, 7.141], [6.733, 6.107, 11.211], [7.268, 5.85, 18.871], [9.128, 3.246, 17.306], [1.027, 1.058, 6.003], [5.307, 3.158, 9.036], [3.034, 5.487, 8.189], [7.309, 0.342, 10.108], [7.544, 6.204, 6.912], [0.587, 6.005, 12.082], [8.376, 9.32, 8.152], [7.327, 10.074, 11.561], [7.051, 1.143, 13.843], [3.107, 3.1, 7.298], [0.102, 6.146, 7.133], [7.594, 2.522, 5.739], [7.888, 10.376, 5.872], [7.815, 0.162, 14.89], [9.104, 5.886, 6.605], [1.35, 9.315, 8.334], [1.179, 1.588, 11.528], [9.872, 0.074, 9.97], [2.212, 7.714, 15.441], [2.081, 4.222, 7.833], [1.308, 1.248, 7.609], [0.946, 4.78, 6.826], [2.177, 1.953, 5.225], [2.37, 2.682, 11.82], [8.712, 1.345, 7.932], [6.428, 7.268, 12.298], [7.343, 9.203, 6.872], [6.665, 4.953, 6.331], [6.392, 0.361, 12.579], [1.139, 9.95, 5.745], [6.939, 8.542, 11.426], [3.329, 6.147, 9.658], [8.544, 0.18, 9.056], [5.803, 9.532, 7.264], [6.145, 2.661, 7.802], [0.892, 7.412, 6.484], [7.179, 6.339, 8.49], [10.339, 2.464, 11.854], [1.713, 3.617, 9.329], [1.251, 7.345, 11.482], [2.012, 0.276, 8.72], [4.918, 3.121, 5.487], [3.444, 4.917, 10.762], [10.025, 1.533, 5.643], [1.77, 1.016, 10.113], [10.18, 9.873, 11.42], [4.122, 2.534, 9.833], [3.613, 2.255, 5.998], [4.807, 6.798, 9.527], [4.866, 7.629, 12.582], [2.025, 9.667, 24.926], [9.031, 7.996, 26.056], [0.292, 5.559, 24.448], [10.273, 5.028, 19.186], [8.976, 2.658, 23.863], [9.963, 0.542, 15.868], [9.041, 4.57, 24.954], [1.716, 1.744, 18.783], [9.16, 7.764, 22.123], [7.282, 6.751, 26.184], [9.609, 6.734, 17.428], [7.217, 1.339, 23.77], [5.53, 1.603, 25.631], [2.028, 2.062, 21.895], [2.454, 5.186, 21.214], [5.354, 7.177, 20.296], [8.116, 3.599, 19.487], [9.126, 0.027, 19.868], [3.772, 0.268, 25.463], [7.274, 0.267, 25.475], [5.529, 8.004, 26.05], [5.341, 2.138, 21.824], [3.735, 3.68, 23.261], [3.974, 6.538, 22.586], [2.376, 3.54, 19.377], [3.784, 9.19, 26.766], [8.816, 2.113, 21.841], [9.032, 1.6, 25.647], [0.058, 0.944, 21.508], [0.28, 8.904, 19.55], [3.901, 0.09, 21.688], [3.792, 5.562, 24.447], [5.137, 3.42, 19.442], [2.031, 1.604, 25.629], [7.359, 6.533, 22.558], [2.021, 7.097, 24.25], [1.673, 5.463, 19.317], [3.855, 1.036, 23.589], [5.459, 2.683, 17.051], [6.641, 8.034, 15.895], [1.936, 2.694, 23.861], [5.542, 4.576, 24.944], [7.083, 1.391, 19.561], [0.271, 0.266, 25.474], [5.522, 7.096, 24.244], [3.782, 6.749, 26.187], [4.441, 6.7, 15.002], [0.277, 9.186, 26.775], [0.073, 0.947, 17.714], [6.997, 3.1, 21.095], [7.271, 9.188, 26.775], [8.242, 0.744, 17.26], [2.041, 4.574, 24.945], [0.282, 6.745, 26.193], [7.244, 3.763, 23.16], [7.297, 5.56, 24.446], [0.248, 3.697, 23.43], [7.96, 5.343, 16.232], [1.293, 0.092, 20.029], [5.531, 9.668, 24.914], [2.826, 9.728, 16.475], [0.249, 6.458, 22.517], [5.035, 1.391, 18.601], [3.588, 3.385, 21.047], [5.539, 2.608, 23.894], [2.028, 7.999, 26.055], [2.633, 9.14, 21.898], [9.37, 7.652, 20.184], [0.208, 1.189, 23.611], [9.035, 7.092, 24.248], [9.025, 9.663, 24.929], [2.117, 7.207, 22.048], [2.262, 7.177, 10.232], [8.948, 1.907, 18.682], [0.226, 7.621, 16.309], [5.635, 10.474, 17.117], [10.462, 2.273, 19.828], [0.849, 0.17, 12.244], [1.62, 6.158, 17.279], [7.43, 8.876, 18.396], [4.827, 3.146, 15.42], [10.285, 9.422, 21.924], [3.665, 5.792, 18.699], [9.412, 9.064, 16.104], [1.332, 2.99, 17.074], [5.137, 9.183, 22.427], [3.904, 9.628, 14.701], [5.752, 4.822, 21.178], [7.183, 9.653, 16.6], [5.671, 7.456, 22.172], [5.414, 5.8, 17.102], [3.178, 2.193, 14.799], [5.365, 10.227, 20.017], [0.006, 2.294, 14.566], [3.2, 0.849, 17.608], [7.113, 6.798, 13.664], [3.503, 6.488, 16.793], [5.778, 1.821, 14.481], [1.346, 4.741, 14.217], [5.489, 5.506, 19.334], [3.548, 8.016, 13.913], [1.099, 8.824, 17.657], [3.815, 8.198, 17.405], [1.804, 3.306, 15.371], [7.261, 9.84, 19.954], [10.278, 6.763, 14.606], [1.233, 10.379, 15.463], [6.53, 6.13, 15.422], [7.398, 8.848, 21.522], [3.554, 1.452, 20.039], [8.782, 5.0, 18.074], [5.811, 4.504, 14.617], [3.332, 4.42, 15.949], [1.552, 7.416, 20.08]]}, "structure_after_r2SCAN": {"cell_angstrom": [10.5, 10.5, 32.0], "elements": "Si O Si O O O O Si Si Si O Si Si O O O O O Si O O O Si Si O O Si O O Si Si O Si O O O O O Si O O Si O O O O O Si Si O O O O Si Si O O O O O O Si Si O O O O Si O Si O O O Hf Hf O Hf Hf O Hf Hf O O O O O O O O O Hf Hf Hf O O O O O O O Hf Hf Hf Hf O O O O Hf O O O Hf O O Hf O O O O O Hf O O O O O Hf O O O O Hf O Hf Hf Hf Hf O O O O O Hf O Ta Ta O O O O O Ta O O O O O O O Ta Ta O O O O O O Ta O O Ta Ta O O Ta Ta O O Ta O O Ta O O O", "tags": "111110010000110110011101010101100001001110000101001011000001110010111011222111211211211111222111121211121212111112122212112122121112111112111221111111111111111111111111111111111111111111", "positions_angstrom": [[6.23, 6.027, 9.721], [0.04, 8.417, 11.102], [2.863, 3.446, 10.478], [2.048, 8.069, 12.673], [8.772, 10.077, 12.234], [4.228, 0.771, 6.172], [3.615, 0.023, 8.526], [0.068, 5.689, 13.565], [8.544, 1.323, 6.288], [1.654, 8.799, 6.792], [7.317, 7.693, 6.269], [6.32, 3.353, 6.324], [9.598, 2.974, 13.26], [8.13, 2.325, 13.284], [10.498, 6.438, 8.713], [6.028, 4.393, 9.694], [9.401, 4.571, 13.38], [3.289, 8.769, 6.623], [4.272, 9.977, 7.141], [6.695, 6.182, 11.237], [7.223, 6.023, 18.904], [9.117, 3.41, 17.352], [1.027, 1.058, 6.003], [5.379, 3.138, 9.091], [3.034, 5.487, 8.189], [7.298, 0.376, 10.096], [7.544, 6.204, 6.912], [0.539, 6.071, 12.065], [8.376, 9.32, 8.152], [7.289, 10.142, 11.563], [7.035, 1.275, 13.836], [3.107, 3.1, 7.298], [0.102, 6.146, 7.133], [7.594, 2.522, 5.739], [7.888, 10.376, 5.872], [7.794, 0.324, 14.918], [9.104, 5.886, 6.605], [1.35, 9.315, 8.334], [1.167, 1.618, 11.52], [9.855, 0.134, 9.986], [2.14, 7.858, 15.459], [2.081, 4.222, 7.833], [1.308, 1.248, 7.609], [0.946, 4.78, 6.826], [2.177, 1.953, 5.225], [2.384, 2.676, 11.817], [8.712, 1.345, 7.932], [6.338, 7.349, 12.3], [7.343, 9.203, 6.872], [6.665, 4.953, 6.331], [6.388, 0.483, 12.578], [1.139, 9.95, 5.745], [6.817, 8.636, 11.438], [3.323, 6.149, 9.652], [8.544, 0.18, 9.056], [5.803, 9.532, 7.264], [6.145, 2.661, 7.802], [0.892, 7.412, 6.484], [7.179, 6.339, 8.49], [10.357, 2.54, 11.869], [1.729, 3.593, 9.327], [1.217, 7.385, 11.431], [2.012, 0.276, 8.72], [4.918, 3.121, 5.487], [3.434, 4.922, 10.762], [10.025, 1.533, 5.643], [1.764, 0.998, 10.125], [10.151, 9.912, 11.423], [4.16, 2.544, 9.862], [3.613, 2.255, 5.998], [4.811, 6.773, 9.513], [4.77, 7.683, 12.582], [1.968, 9.895, 24.966], [8.974, 8.224, 26.097], [0.234, 5.787, 24.488], [10.194, 5.256, 19.234], [8.918, 2.884, 23.908], [9.916, 0.72, 15.919], [8.983, 4.798, 24.994], [1.662, 1.911, 18.823], [9.109, 7.974, 22.15], [7.224, 6.979, 26.225], [9.55, 6.867, 17.387], [7.156, 1.564, 23.814], [5.472, 1.832, 25.671], [1.959, 2.303, 21.934], [2.41, 5.395, 21.242], [5.308, 7.362, 20.336], [8.047, 3.758, 19.504], [9.066, 0.224, 19.923], [3.715, 0.496, 25.504], [7.216, 0.496, 25.515], [5.471, 8.232, 26.09], [5.282, 2.352, 21.864], [3.679, 3.906, 23.306], [3.922, 6.761, 22.628], [2.293, 3.731, 19.403], [3.726, 9.418, 26.807], [8.767, 2.329, 21.892], [8.974, 1.828, 25.687], [-0.004, 1.142, 21.558], [0.24, 9.109, 19.544], [3.86, 0.281, 21.725], [3.734, 5.791, 24.487], [5.07, 3.621, 19.458], [1.973, 1.832, 25.669], [7.302, 6.741, 22.594], [1.963, 7.325, 24.29], [1.602, 5.652, 19.344], [3.793, 1.247, 23.625], [5.41, 2.832, 17.076], [6.611, 8.189, 15.929], [1.878, 2.923, 23.906], [5.484, 4.804, 24.984], [7.024, 1.564, 19.621], [0.213, 0.494, 25.514], [5.464, 7.324, 24.284], [3.724, 6.977, 26.228], [4.38, 6.851, 15.037], [0.22, 9.414, 26.815], [0.01, 1.069, 17.792], [6.938, 3.294, 21.138], [7.213, 9.417, 26.815], [8.183, 0.907, 17.306], [1.983, 4.802, 24.985], [0.224, 6.973, 26.234], [7.186, 3.984, 23.203], [7.239, 5.788, 24.486], [0.19, 3.923, 23.48], [7.878, 5.479, 16.26], [1.246, 0.274, 20.094], [5.473, 9.897, 24.955], [2.779, 9.88, 16.472], [0.201, 6.678, 22.556], [4.971, 1.563, 18.632], [3.507, 3.589, 21.083], [5.478, 2.834, 23.935], [1.97, 8.227, 26.095], [2.586, 9.347, 21.954], [9.327, 7.881, 20.212], [0.153, 1.416, 23.655], [8.977, 7.321, 24.289], [8.968, 9.891, 24.969], [2.065, 7.412, 22.072], [2.306, 7.213, 10.258], [8.891, 2.068, 18.735], [0.16, 7.778, 16.29], [5.579, 10.638, 17.136], [10.413, 2.456, 19.867], [0.8, 0.22, 12.263], [1.556, 6.302, 17.299], [7.388, 9.057, 18.424], [4.793, 3.271, 15.431], [10.21, 9.634, 22.004], [3.601, 5.977, 18.734], [9.368, 9.234, 16.132], [1.288, 3.073, 17.07], [5.101, 9.406, 22.473], [3.831, 9.743, 14.687], [5.71, 5.012, 21.201], [7.131, 9.821, 16.629], [5.622, 7.669, 22.205], [5.36, 5.977, 17.144], [3.147, 2.319, 14.817], [5.308, 10.401, 20.031], [-0.038, 2.424, 14.579], [3.141, 0.976, 17.657], [7.024, 6.934, 13.687], [3.437, 6.643, 16.823], [5.772, 1.966, 14.49], [1.303, 4.882, 14.241], [5.434, 5.691, 19.35], [3.462, 8.127, 13.906], [1.051, 8.968, 17.664], [3.761, 8.358, 17.411], [1.776, 3.439, 15.381], [7.207, 10.014, 19.988], [10.222, 6.899, 14.585], [1.174, 10.546, 15.503], [6.456, 6.285, 15.448], [7.337, 9.049, 21.576], [3.498, 1.649, 20.073], [8.722, 5.16, 18.091], [5.744, 4.654, 14.639], [3.288, 4.551, 15.983], [1.499, 7.622, 20.113]]}, "run_times": ["melt and quench of 2 cells with the learned potential PET-MAD, 64 runs (186 atoms): 2,757 to 5,511 s each on 4 vCPUs (AMD EPYC, Intel Xeon).", "r²SCAN relaxation, 128 runs (186 atoms): 140 to 1,916 s each on 16 vCPUs (AMD EPYC, Intel Xeon).", "HSE06 single point, 4 runs (186 atoms): 699 to 1,373 s each on 16 vCPUs (AMD EPYC, Intel Xeon)."]}